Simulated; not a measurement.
{"formula": "C14H14BrNO5", "space_group": "P2_1", "property": "point defect", "of": {"defect": "O vacancy", "site": ["O", "2a", 0.4641, 0.913, 0.177]}, "method": {"name": "r²SCAN+rVV10 supercell at one k-point, searched from several starting structures in PBEsol, corrected for its size, and set against HSE06's band edges", "program": "VASP 6.6.1, with our DFT code for the band edges and the permittivity, and pydefect 0.10.1 for the correction", "known_error": "Seven anion vacancies' levels were 0.6 eV from measured ones on average; formation energies were 0.5 eV off for Schottky and Frenkel pairs, nearly all in halides, and a like calculation of neutral oxygen vacancies was 0.8 eV off."}, "notes": ["Charges from +2 to −2 were calculated, in a supercell of 140 atoms whose images lie 11.1 Å apart. There, at one mean-value k-point, away from Γ, VASP relaxed ten defect structures with PBEsol, and then, with r²SCAN+rVV10, the best at each charge that the defect held. A relaxation stops, often at its first step in the second functional, once it is predicted to gain under 4 meV more in the first or 8 meV in the second, and that gain is counted. One that runs out of steps may have up to 50 meV left. The size correction (after Kumagai and Oba) uses a static permittivity of 2.8 to 3.6 by axis. Of three sites it is on the one that is lowest at a charge of 0, by 0.31 and 3.06 eV in PBEsol. Its other charges were started only there, and on another site its levels may differ. Of the five sites that O has, only three were calculated."], "caution": "Some of these results are doubtful; see the notes after them.", "values": {"stable_charges": null, "transition_levels": null, "formation_energy_with_fermi_level_at_valence_band_top_eV": null, "formation_energy_with_fermi_level_in_mid_gap_eV": null}, "structure": {"cell": {"a": 9.898, "b": 6.979, "c": 11.004, "beta": 116.38}, "sites": [["C", "2a", 0.0278, 0.0076, 0.2161], ["C", "2a", 0.0193, 0.5814, 0.5938], ["C", "2a", 0.0477, 0.5, 0.0549], ["C", "2a", 0.1031, 0.9866, 0.0381], ["C", "2a", 0.1238, 0.5135, 0.8762], ["C", "2a", 0.1411, 0.9925, 0.1754], ["C", "2a", 0.1611, 0.513, 0.0141], ["C", "2a", 0.1722, 0.6537, 0.6938], ["C", "2a", 0.2383, 0.5276, 0.8217], ["C", "2a", 0.2776, 0.3315, 0.7823], ["C", "2a", 0.2804, 0.6722, 0.6302], ["C", "2a", 0.326, 0.4769, 0.5997], ["C", "2a", 0.3957, 0.3448, 0.7239], ["C", "2a", 0.4278, 0.1506, 0.6805], ["H", "2a", 0.1506, 0.7959, 0.7241], ["H", "2a", 0.1904, 0.9706, 0.0053], ["H", "2a", 0.1776, 0.2586, 0.7071], ["H", "2a", 0.2286, 0.7579, 0.5379], ["H", "2a", 0.2581, 0.9839, 0.2498], ["H", "2a", 0.2276, 0.4038, 0.5221], ["H", "2a", 0.278, 0.5251, 0.0879], ["H", "2a", 0.3403, 0.596, 0.8974], ["H", "2a", 0.3243, 0.0851, 0.6056], ["H", "2a", 0.3797, 0.7506, 0.7015], ["H", "2a", 0.4086, 0.4915, 0.5594], ["H", "2a", 0.4733, 0.0349, 0.1388], ["H", "2a", 0.48, 0.054, 0.7668], ["H", "2a", 0.5063, 0.1707, 0.6364], ["O", "2a", 0.0289, 0.0838, 0.5281], ["O", "2a", 0.0733, 0.0118, 0.3549], ["O", "2a", 0.3116, 0.0267, 0.8759], ["O", "2a", 0.4143, 0.2624, 0.0141], ["O", "2a", 0.4641, 0.913, 0.177], ["N", "2a", 0.3374, 0.1973, 0.8999], ["Br", "2a", 0.0993, 0.5059, 0.2432]], "relaxed_in": "r²SCAN+rVV10", "starting_structure": "a measured one from the Crystallography Open Database"}, "ground_state": {"method": "r²SCAN+rVV10", "program": "our DFT code", "energy_above_hull_meV_per_atom": 320, "magnetic_order": "none"}, "notes_on_the_results": {"notes": ["The band edges are HSE06's, by our DFT code, 2.9 eV apart. Aligned by the mean electrostatic potential, HSE06's valence-band top lies 0.37 eV below r²SCAN+rVV10's, and its conduction-band bottom 0.57 eV above r²SCAN+rVV10's, whose gap is 1.98 eV with the supercell's settings. Unless it is said below, a deep level stays put while those edges move, so its depth changes by that edge's shift.", "The defect's levels aren't settled, since at a charge of +2 the whole cell rearranged. Started from the same rearrangement, the perfect supercell gains nothing that matters in PBEsol, so the rearrangement is the defect's own, and reaches too far for this cell.", "The study goes on without counting those runs of the defect, so none of the numbers below is settled. That leaves no calculated state at a charge of +2, though one there may be stable. It may lie far lower, so any formation energy below may be far too high, and any charge beyond those that were calculated is a guess. The states that are counted give no level in the gap.", "At a charge of 0, its nearest H (at first 0.97 Å away) moves about 0.6 Å inwards, and one C and one H have formed a bond of 1.10 Å.", "Formation energy, not settled: −0.52 eV with the Fermi level in mid-gap (−0.52 eV at the valence-band top and −0.52 eV at the conduction-band bottom), with a chemical potential, counted from the element at 0 K, of −2.46 eV for O, in equilibrium with Br₂ gas at 1000 K and 1 bar, N₂ gas at 1000 K and 1 bar, solid H₂O from the Materials Project and solid NH₄Br from the Materials Project. By these energies the crystal can't form from Br₂, H₂, N₂ and O₂ at 1000 K and 1 bar (−1.08 eV for Br, −0.71 eV for H, −1.03 eV for N and −1.10 eV for O), so, of the growths that its competing phases allow, the one that needs the least of those gases is taken, whether or not it is the best. Where the energy is below zero, the defect would form until it had moved the Fermi level. These energies put the crystal 320 meV per atom above its competing phases of other formulas, so it is taken as level with them, which narrows the chemical potentials' range or fixes them.", "At a charge of +2 at least one starting structure didn't settle, or rearranged the whole cell, and is left out.", "The remaining notes are on the crystal's structure and ground state.", "In our tests on crystals of molecules, so narrow a gap in r²SCAN+rVV10 was typically 25 to 40% narrower than HSE06's, which may itself be too narrow."]}, "run_times": {"this_property": ["Our DFT code, r²SCAN single point, 2 runs (70 atoms): 9 s (18 k-points) and 46 s (60 k-points) on 16 vCPUs.", "Our DFT code, r²SCAN single point with band energies, 3 runs (70 atoms): from 22 s (45 k-points, bands at 4 k-points) to 40 s (18 k-points, bands at 23 k-points) on 16 vCPUs, summing to 92 s.", "Our DFT code, HSE06 single point with band energies (70 atoms, 18 k-points, bands at 2 k-points): 4.7 min on 32 vCPUs (Intel Xeon).", "Our DFT code, r²SCAN DFPT Γ-point phonons, permittivity and Born charges with their ground state (70 atoms, 24 k-points, further k-points of its own for the field's response): 4.3 min on 16 vCPUs (AMD EPYC).", "pydefect, finite-size charge corrections, 8 runs: 2 s each on 4 vCPUs (Intel Xeon), summing to 16 s.", "Its runs, timed or not, include those on the perfect crystal, and any on an element, but not those behind its hull of competing phases."]}}